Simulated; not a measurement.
{"formula": "HfZrGe", "space_group": "I4/mmm", "property": "plasma frequency and Fermi velocity", "method": {"name": "r²SCAN", "program": "The DFT code and BoltzTraP2 26.3.1", "known_error": "In our tests on 28 metals, its plasma frequencies missed the measured ones by 13% in the median and were mostly too high, most of all in the magnets Fe and FeSn, at 1.7 and 2.6 times the measured."}, "notes": ["BoltzTraP2 interpolated the bands from 161 irreducible k-points. The sums over the Fermi surface are at 300 K, without spin–orbit coupling. The plasma frequency is Drude's, unscreened. All electrons are taken to have one mean free path λ, which isn't calculated. Correlations that make electrons heavier are left out."], "values": {"plasma_frequency_eV": 4.0, "rms_fermi_velocity_1e5_m_per_s": 4.45, "resistivity_times_mean_free_path_1e-16_ohm_m2": 14.3, "lowest_plasma_frequency_eV": 3.26, "highest_plasma_frequency_eV": 4.33, "resistivity_times_mean_free_path_along_best_axis_1e-16_ohm_m2": 12.8, "resistivity_times_mean_free_path_along_worst_axis_1e-16_ohm_m2": 18.9}, "structure": {"cell": {"a": 3.931, "c": 15.317}, "sites": [["Hf", "4c", 0, 0.5, 0], ["Zr", "4e", 0, 0, 0.1793], ["Ge", "4e", 0, 0, 0.363]], "relaxed_in": "r²SCAN", "starting_structure": "a calculated one from the Alexandria database"}, "ground_state": {"method": "r²SCAN", "program": "dft", "energy_above_hull_meV_per_atom": 84, "magnetic_order": "none"}, "notes_on_the_results": {"notes": ["The plasma frequency is 4.33 eV in the ab plane and 3.26 along c, with a root mean square of 4.00. On their own k-mesh, these sums have 0.61 states per eV and atom at the Fermi level.", "The resistivity times λ is 12.8 × 10⁻¹⁶ Ω m² in the ab plane and 18.9 along c, with a harmonic mean of 14.3.", "The remaining notes are on the crystal's structure and ground state.", "The crystal lies 84 meV per atom above another structure of this formula, one from Alexandria in space group P-62m."]}, "run_times": {"this_property": ["r²SCAN single point with band energies, 2 runs (6 atoms, 400 k-points): 18 s (bands at 161 k-points) and 30 s (bands at 65 k-points) on 4 vCPUs (Intel Xeon).", "r²SCAN single point with band energies (6 atoms, 400 k-points, bands at 320 k-points): 9 s on 16 vCPUs (Intel Xeon).", "BoltzTraP2, band interpolation and Boltzmann transport, 2 runs (6 atoms, 4 bands): 6 s (65 irreducible k-points) and 7 s (161 irreducible k-points) on 4 vCPUs (Intel Xeon).", "Together these used 6.5 vCPU-minutes."]}}